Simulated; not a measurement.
{"formula": "Cs3BaTc2O8", "space_group": "P-3m1", "property": "magnetic ordering temperature, exchange couplings and magnons", "method": {"name": "r²SCAN linear response, with a classical Monte Carlo", "program": "The DFT code and UppASD 6.0.2"}, "notes": ["These values belong to the calculated collinear order, which may well not be the real one, and another order would have others.", "The spins are turned slightly, with all the electrons free to relax, and the energy is mapped on E = −Σ J e·e over pairs of unit vectors, so a positive J favours parallel spins.", "The Curie–Weiss temperature is much rougher than an ordering temperature, and can have the wrong sign where couplings compete.", "A coupling's neighbours are the number of such pairs that an atom of its first site has, on average.", "An element's sites are numbered as they come in the structure.", "The remaining notes are on the crystal's structure and ground state.", "Without a U, r²SCAN can turn an insulating oxide or halide with moments into a metal.", "r²SCAN can give a metal moments that are too large, or that the real one lacks, and can choose the wrong order."], "caution": "Some of these results are doubtful; see the notes after them.", "values": {"curie_temperature_K": 28, "mean_field_temperature_K": 36, "curie_weiss_temperature_K": 36, "model_keeps_the_order": true, "magnon_bandwidth_meV": 28, "spin_wave_stiffness_meV_Å2": 61, "exchange_stiffness_pJ_per_m": 0.24, "mean_spins_with_what_they_induce_μB": {"Tc": 1.5}, "chief_couplings": [{"pair": "Tc–Tc", "distance_Å": 5.33, "neighbours": 2, "J_meV": 1.44}, {"pair": "Tc–Tc", "distance_Å": 5.33, "neighbours": 1, "J_meV": -0.21}, {"pair": "Tc–Tc", "distance_Å": 5.96, "neighbours": 2, "J_meV": 1.85}, {"pair": "Tc–Tc", "distance_Å": 5.96, "neighbours": 1, "J_meV": -0.64}, {"pair": "Tc–Tc", "distance_Å": 6.5, "neighbours": 4, "J_meV": 1.03}, {"pair": "Tc–Tc", "distance_Å": 6.5, "neighbours": 2, "J_meV": 0.09}, {"pair": "Tc–Tc", "distance_Å": 8.41, "neighbours": 1, "J_meV": -0.14}, {"pair": "Tc–Tc", "distance_Å": 8.41, "neighbours": 2, "J_meV": -0.08}, {"pair": "Tc–Tc", "distance_Å": 8.41, "neighbours": 2, "J_meV": 0.08}, {"pair": "Tc–Tc", "distance_Å": 8.82, "neighbours": 1, "J_meV": -0.34}, {"pair": "Tc–Tc", "distance_Å": 8.82, "neighbours": 2, "J_meV": -0.01}]}, "structure": {"cell": {"a": 6.502, "c": 8.418}, "sites": [["Cs", "1a", 0, 0, 0], ["Cs", "2d", "1/3", "2/3", 0.3239], ["Ba", "1b", 0, 0, 0.5], ["Tc", "2d", "1/3", "2/3", 0.775], ["O", "2d", "1/3", "2/3", 0.983], ["O", "6i", 0.1848, 0.8152, 0.6924]], "relaxed_in": "r²SCAN", "starting_structure": "a calculated one from the Alexandria database"}, "ground_state": {"method": "r²SCAN", "program": "dft", "energy_above_hull_meV_per_atom": 51, "magnetic_order": "ferromagnetic", "kind_of_order_is_decided_in_this_method": false}, "notes_on_the_results": {"notes": ["An oxide or a halide without a gap is often a false metal, whose couplings can be far from the real crystal's.", "In this calculation it is a metal. The moments on O1 (0.10 μB) and O2 (0.12 μB) count as induced, and not as spins. Induced moments are by Hirshfeld's partitioning.", "All of one atom's couplings add up to: Tc +9.40 meV. The model fades them out between 12 and 24 Å, and each sum is of the faded ones, though the chief couplings are given whole. Pairs that the crystal's symmetry relates have different couplings in this order, which no Heisenberg model on a rigid lattice would give. One cause may be that the order strains the cell, so that the pairs' lengths differ from those listed by up to 0.05 Å. The couplings are therefore averaged for all but the magnons, and then add up to: Tc +9.40 meV.", "In the model this order is stable against every small turn, so no spiral, canting or other order lies lower.", "The magnons are from linear spin-wave theory without anisotropy. Their stiffness is the geometric mean of three principal values that run from 46 to 84 meV Å². The higher magnons would be broadened by the electrons' spin flips.", "The response is on a k-mesh of 288 points, with a smearing of 0.1 eV.", "A metal's distant couplings converge slowly. In our test on 142 metals of up to 16 atoms, by the force theorem, a k-mesh 1.5 times as fine, with the couplings faded out by 36 Å, changed the mean-field temperature by a median 1%. It changed those stiffnesses and magnon speeds that we would give as values by a median 3%, and one in ten by over 14%, and it reversed the order's stability against small turns in 9 of the metals.", "The remaining notes are on the crystal's structure and ground state.", "The magnetic order is undecided, since the lowest states are too close to rank with confidence.", "A distortion to a lower symmetry strains the crystal by up to 0.6% and shifts atoms by up to 0.05 Å, which is averaged out in the structure that is given.", "The ground state's Fermi level lies about 0.1 eV below a gap of about 0.7 eV, with 1 hole between them for every 14 atoms."]}, "run_times": {"this_property": ["r²SCAN single point (14 atoms, 48 k-points, spin-polarised, light settings): 16 s on 4 vCPUs (Intel Xeon).", "r²SCAN single point with exchange couplings (14 atoms, 288 k-points, spin-polarised): 3.8 min on 16 vCPUs (Intel Xeon).", "UppASD, classical Heisenberg Monte Carlo temperature scan with the model's ground state and spin waves (2 spins and 368 couplings per cell, supercells of some thousands of spins): 90 s on 2 vCPUs (AMD EPYC).", "Together these used 65 vCPU-minutes."]}}